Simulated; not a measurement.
{"formula": "Sr3Al2Si2", "space_group": "Immm", "property": "Raman spectrum", "method": {"name": "harmonic modes at Γ, from force constants by perturbation theory in r²SCAN", "program": "The DFT code, with our own scripts for the modes and their symmetries", "known_error": "In our tests on 8 metals, half of 23 measured Raman lines were met within 2.1%, but three were 13 to 15% off."}, "notes": ["Only a few kinds of bond are examined in naming a mode's motion, so it may also stretch others.", "The lines' areas aren't calculated.", "The k-points can move a metal's low modes far: in our tests a denser mesh raised one by half in one metal, and made a large imaginary one real in another."], "caution": "Some of these results are doubtful; see the notes after them.", "structure": {"cell": {"a": 4.206, "b": 4.85, "c": 19.185}, "sites": [["Sr", "2a", 0, 0, 0], ["Sr", "4j", 0.5, 0, 0.1848], ["Al", "4i", 0, 0, 0.4331], ["Si", "4j", 0.5, 0, 0.3612]], "relaxed_in": "r²SCAN", "starting_structure": "a measured one from the Crystallography Open Database"}, "values": {"lines_allowed_by_symmetry": 9, "strongest_line_cm-1": null, "strongest_line_percent_of_area": null, "strongest_line_efficiency_1e-9_per_cm_per_sr": null, "total_efficiency_1e-9_per_cm_per_sr": null, "lines": [{"frequency_cm-1": 79, "symmetry": "B2g", "kinetic_energy_and_motion": "Sr 91%"}, {"frequency_cm-1": 86, "symmetry": "B3g", "kinetic_energy_and_motion": "Sr 67%, Si 23%"}, {"frequency_cm-1": 120, "symmetry": "Ag", "kinetic_energy_and_motion": "Sr 99%"}, {"frequency_cm-1": 159, "symmetry": "B2g", "kinetic_energy_and_motion": "Si 46%, Al 45%"}, {"frequency_cm-1": 160, "symmetry": "B3g", "kinetic_energy_and_motion": "Si 77%, Sr 22%"}, {"frequency_cm-1": 183, "symmetry": "B3g", "kinetic_energy_and_motion": "Al 89%"}, {"frequency_cm-1": 224, "symmetry": "Ag", "kinetic_energy_and_motion": "Si 87%"}, {"frequency_cm-1": 366, "symmetry": "B2g", "kinetic_energy_and_motion": "Al 52%, Si 48%; stretches Al–Si"}, {"frequency_cm-1": 398, "symmetry": "Ag", "kinetic_energy_and_motion": "Al 87%; stretches Al–Si"}], "optical_modes_by_where_symmetry_allows_them": {"Raman": "3Ag + 3B2g + 3B3g", "infrared": "3B1u + 3B2u + 3B3u"}}, "ground_state": {"method": "r²SCAN", "program": "dft", "energy_above_hull_meV_per_atom": 0, "magnetic_order": "none"}, "notes_on_the_results": {"notes": ["In r²SCAN the crystal has no gap, so any laser would be in resonance.", "A separate calculation of its harmonic spectrum, by frozen waves, found no imaginary mode at its own wavevectors."]}, "run_times": {"this_property": ["r²SCAN DFPT Γ-point phonons with their ground state (7 atoms, 480 k-points): 8.8 min on 16 vCPUs (Intel Xeon)."]}}